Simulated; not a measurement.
{"formula": "Rb3Ag2NiCl8", "space_group": "P-3m1", "property": "orbital make-up of the electronic states", "method": {"name": "r²SCAN+U+rVV10 (U = 2.4 eV on Ni), with Löwdin's projections of the states", "program": "our DFT code", "known_error": "In our tests on eleven compounds of Cr to Ni, VASP's U, which acts on other orbitals than our DFT code's, gave the d states 1 to 9 points more of the valence edge, in one made the lowest empty state another band's, and moved the d states' centre up by up to 0.4 eV and the anion's p down by up to 0.6 in the five where those were compared, while another choice of orbitals often changes a share by 10 to 60% of itself."}, "notes": ["Our DFT code projects the states on free atoms' orbitals, made orthogonal by Löwdin's method, and our own script averages over energy, so counts and shares are approximate.", "A shell's centre is the mean energy of the middle 80% of its filled states, over all its element's atoms, and its marks are the means around their 10% and 90% points. Its count includes its share of the bonds, so a formally empty shell has one too.", "Energies are from the Fermi level, and states are counted down to −12 eV, or −17 for Rb 4p and Cl 3p. A shell may have gaps between its marks, so its centre is a mean and needn't be a level. Weight in a distant band can pull a mark far out, and the centre too.", "The U lowers the filled states of the shell that it acts on and raises the empty ones, so these figures depend on its size.", "Densities of states are of both spins, and are converged to about 5%, except beside narrow peaks and in dips. Those at the Fermi level are averaged over about 0.1 eV, so beside a steep edge they take in its tail.", "The empty d shell of Rb isn't projected on, though those of Ca, Sr and Ba are. So the other atoms' figures take in part of that weight, and can read up to about a fifth higher than they would beside one of those three.", "The rest of the states lies in shells that aren't named, such as most elements' outer s, or in no orbital, as between the atoms. Most metals' empty p shells aren't projected on, so their neighbours' counts and shares take in part of that weight.", "These states are calculated without spin–orbit coupling, which would split Rb 4p.", "The remaining notes are on the crystal's structure and ground state.", "r²SCAN+U+rVV10 can choose the wrong magnetic order, or give one to a crystal that really has none."], "caution": "The crystal's structure or ground state is in some doubt; see the notes after the results.", "values": {"filled_shells": {"Rb 4p": {"electrons_per_atom": 6.0, "centre_eV": -9.29, "lower_mark_eV": -9.8, "upper_mark_eV": -9.0}, "Ag 4d": {"electrons_per_atom": 9.7, "centre_eV": -2.43, "lower_mark_eV": -3.9, "upper_mark_eV": -0.6}, "Ni 3d": {"electrons_per_atom": 8.3, "centre_eV": -3.69, "lower_mark_eV": -5.6, "upper_mark_eV": -1.7}, "Cl 3p": {"electrons_per_atom": 5.6, "centre_eV": -2.09, "lower_mark_eV": -4.3, "upper_mark_eV": -0.7}}, "states_at_the_fermi_level_per_eV_per_atom": 0.17, "mean_states_per_eV_per_atom_in_ranges_from_the_fermi_level": {"−1.5 to 0 eV": 1.11, "−0.3 to 0 eV": 0.21, "0 to 0.3 eV": 0.24, "0 to 1.5 eV": 0.047}, "shares_at_the_fermi_level_percent": {"Cl 3p": 64, "Ag 4d": 28, "Ni 3d": 6, "the rest": 2}, "states_at_the_fermi_level_per_eV_per_atom_of_its_element": {"Ag 4d": 0.34, "Ni 3d": 0.15, "Cl 3p": 0.2}}, "structure": {"cell": {"a": 6.855, "c": 9.479}, "sites": [["Rb", "1a", 0, 0, 0], ["Rb", "2d", "1/3", "2/3", 0.3831], ["Ag", "2d", "1/3", "2/3", 0.8083], ["Ni", "1b", 0, 0, 0.5], ["Cl", "2d", "1/3", "2/3", 0.0587], ["Cl", "6i", 0.1582, 0.8418, 0.6532]], "relaxed_in": "r²SCAN+U+rVV10 (U = 2.4 eV on Ni)", "starting_structure": "a calculated one from the Alexandria database"}, "ground_state": {"method": "r²SCAN+U+rVV10", "program": "our DFT code", "energy_above_hull_meV_per_atom": 110, "magnetic_order": "ferromagnetic", "kind_of_order_is_decided_in_this_method": false}, "notes_on_the_results": {"notes": ["Within 1.5 eV of the Fermi level the density of states, per eV and atom and averaged over about 0.1 eV, is highest (1.77) at −1.45 eV. It stays above half of that from −2.48 to −0.43 eV, which reaches beyond those 1.5 eV. Within 1.5 eV of the Fermi level it is lowest (0.000) at +1.15 eV.", "The remaining notes are on the crystal's structure and ground state.", "The magnetic order is undecided, since the lowest states are too close to rank with confidence.", "The electrons with a U may settle in several states, and this is the lowest that a search found in this cell.", "The ground state's Fermi level lies about 0.2 eV below a gap of about 1.8 eV, with 1 hole between them for every 14 atoms.", "The crystal comes out as a metal with its U, which suits insulators: a U favours moments, and an order of charges or orbitals that would open a gap can be missed."]}, "run_times": {"this_property": ["Our DFT code, r²SCAN+U+rVV10 single point with density of states (14 atoms, 144 k-points, 847-point k-mesh for the density of states, spin-polarised): 86 s on 16 vCPUs (Intel Xeon)."]}}